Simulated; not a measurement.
{"formula": "CePtGe2", "space_group": "Immm", "property": "a calculation that gave no result", "of": {"calculation": "a calculation of field gradients", "settings": {"element": "Pt", "spin_orbit": false}}, "method": {"name": "a calculation of field gradients, for the crystal as relaxed in r²SCAN", "program": "dft"}, "notes": ["The remaining notes are on the crystal's structure and ground state.", "r²SCAN leaves the 4f electron of trivalent Ce at the Fermi level, which can make an insulator a metal. A partly filled 4f shell has several states in r²SCAN, and a calculation can end in one that is up to 0.1 eV per atom above the lowest.", "r²SCAN can give a metal moments that are too large, or that the real one lacks, and can choose the wrong order."], "caution": "The crystal's structure or ground state is in some doubt; see the notes after the results.", "structure": {"cell": {"a": 4.454, "b": 8.802, "c": 16.583}, "sites": [["Ce", "4g", 0, 0.2445, 0], ["Ce", "4i", 0, 0, 0.2037], ["Pt", "8l", 0, 0.2468, 0.3503], ["Ge", "4i", 0, 0, 0.4265], ["Ge", "4j", 0.5, 0, 0.0742], ["Ge", "8l", 0, 0.3491, 0.198]], "relaxed_in": "r²SCAN", "starting_structure": "a calculated one from the Materials Project"}, "ground_state": {"method": "r²SCAN", "program": "dft", "energy_above_hull_meV_per_atom": 0, "magnetic_order": "antiferromagnetic", "kind_of_order_is_decided_in_this_method": false}, "notes_on_the_results": {"notes": ["It was stopped before it finished.", "The remaining notes are on the crystal's structure and ground state.", "The magnetic order is undecided, since the lowest states are too close to rank with confidence."]}, "run_times": {"this_calculation": ["r²SCAN single point with electric field gradients, with its SCF unconverged, 4 runs (32 atoms, spin-polarised, 800 eV cutoff): from 19 min (120 k-points) to 71 min (6×6×6 k-mesh) on 32 vCPUs, summing to 2.9 h.", "r²SCAN single point with electric field gradients, out of memory (32 atoms, 6×6×6 k-mesh, spin-polarised, 800 eV cutoff): 2 s on 32 vCPUs (AMD EPYC).", "Together these used 92 vCPU-hours."]}}